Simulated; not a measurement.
{"formula": "ZrCl2", "space_group": "R3m", "property": "band gap", "method": {"name": "HSE06, without phonons or spin–orbit coupling, but for the values that name the coupling", "program": "dft", "known_error": "In our tests on 150 semiconductors to which it gave 1 to 4 eV, HSE06 missed the measured gap by 0.3 eV on average, and was up to about 1 eV too narrow in ionic ones."}, "notes": ["HSE06's band edges were sought on its k-mesh, at points where the ground state's bands lie at or near their edges, and where its own levels pointed to a narrower gap. So a place that symmetry doesn't fix is usually taken from those bands, and is only rough.", "Coordinates of k are in the reciprocal axes of the conventional cell."], "caution": "The crystal's structure or ground state is in some doubt; see the notes after the results.", "values": {"band_gap_eV": 1.39, "gap_type": "indirect", "valence_top_at": "near k = (0.34, 0.34, 0.14)", "conduction_bottom_at": "near k = (0.13, 0.12, 0)", "least_direct_gap_eV": 2.04, "least_direct_gap_at": "zone-boundary point k = (0, 0, 1.5)", "band_gap_with_spin_orbit_eV": 1.35}, "structure": {"cell": {"a": 3.389, "c": 19.378}, "sites": [["Zr", "3a", 0, 0, 0], ["Cl", "3a", 0, 0, 0.245], ["Cl", "3a", 0, 0, 0.4217]], "relaxed_in": "r²SCAN+rVV10", "starting_structure": "a measured one from the Crystallography Open Database"}, "ground_state": {"method": "r²SCAN+rVV10", "program": "dft", "energy_above_hull_meV_per_atom": 0, "band_gap_eV": 1.02, "magnetic_order": "none"}, "notes_on_the_results": {"notes": ["The gap with spin–orbit coupling is HSE06's, less the 0.04 eV that the coupling takes from the gap in r²SCAN on this structure.", "The remaining notes are on the crystal's structure and ground state.", "Learned potentials relaxed some other structures of this formula and put them higher, and DFT didn't calculate them, so one may still be lower."]}, "run_times": {"this_property": ["HSE06 single point with band energies (3 atoms, 256 k-points, bands at 3 k-points): 14 s on 16 vCPUs (AMD EPYC).", "r²SCAN single point, 2 runs (3 atoms): 4 s (196 k-points) and 6 s (722 k-points) on 4 vCPUs (AMD EPYC).", "r²SCAN single point with band energies, 3 runs (3 atoms, 196 k-points): from 5 s (bands at 40 k-points) to 6 s (bands at 100 k-points) on 4 vCPUs (AMD EPYC), summing to 16 s.", "r²SCAN+SOC single point with band energies (3 atoms, 196 k-points, with a search for the band edges over many further k-points): 13 s on 4 vCPUs (AMD EPYC).", "Together these used 6.3 vCPU-minutes.", "Of these, the runs added for a study of the band edges with spin–orbit coupling (methods run: r²SCAN, r²SCAN+SOC) used 2.6 vCPU-minutes.", "A calculation may also rest on runs that weren't added for it."]}}